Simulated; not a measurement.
{"formula": "SrZn5", "space_group": "Pnma", "property": "optical response and colour of a metal", "method": {"name": "r²SCAN", "program": "dft", "known_error": "In our tests on 21 metals, its reflectance near 633 nm missed the measured one by 4 percentage points in the median, but by 19 to 28 in copper, TiN and AuAl₂, and in an earlier test by 38 in VN."}, "notes": ["The spectrum is that of independent particles, without local fields or spin–orbit coupling. The free electrons' damping isn't calculated, but taken as 0.1 eV. The transitions between bands are smeared by 0.1 eV, and their lifetimes, which would smooth peaks and dips, are left out.", "A reflectance is a flat surface's at normal incidence, and the colour is that of its mirror reflection in daylight. They and ε are means over polarisations. The film is free-standing and has that mean ε, and the sunlight is AM1.5G. The sphere is far smaller than the wavelength, and a value for a range is a mean over photon energy. The dip is the lowest clear local minimum from 390 to 750 nm, and its place is only rough.", "The lowest plasmon is taken as the first energy at which ε₁ rises through zero with an ε₂ under 2, or under 5 if that zero is sharp. The strongest peak of energy loss can lie far higher. Over 8 eV ε₁ often grazes zero, so the plasmon can be many eV wide, and another zero could have counted. Its energy hasn't been tested against measurement."], "structure": {"cell": {"a": 12.963, "b": 5.213, "c": 6.65}, "sites": [["Sr", "4c", 0.089, 0.25, 0.1407], ["Zn", "4c", 0.2877, 0.25, 0.8323], ["Zn", "4c", 0.2923, 0.25, 0.4495], ["Zn", "4c", 0.48, 0.25, 0.9071], ["Zn", "8d", 0.1446, -0.0002, 0.648]], "relaxed_in": "r²SCAN", "starting_structure": "a measured one from the Crystallography Open Database"}, "values": {"unscreened_plasma_energy_of_free_electrons_eV": 3.78, "least_unscreened_plasma_energy_over_polarisations_eV": 3.65, "polarisation_of_plasmon_and_onset": "none, as they are those of the mean ε", "lowest_plasmon_eV": 11.42, "interband_onset_eV": null, "reflectance_percent": {"450 nm": 63, "550 nm": 62, "633 nm": 60, "650 nm": 59}, "permittivity_at_633_nm": {"ε1": -2.1, "ε2": 29}, "dip_in_reflectance": {"wavelength_nm": 700, "reflectance_percent": 57}, "interband_ε2": {"0.5 eV": 77, "0.75 eV": 42, "1 eV": 33, "1.25 eV": 28, "1.5 eV": 25, "2 eV": 28, "3 eV": 15, "5 eV": 3.6}, "plasmonic_quality_−ε1/ε2_at_633_nm": 0.07, "colour_CIELAB": {"L*": 83, "a*": -1, "b*": -1, "C*": 1}, "sunlight_absorbed_by_an_opaque_piece_percent": 37, "daylight_through_a_10_nm_film_percent": 17, "width_of_hyperbolic_range_eV": 0.0, "absorption_of_a_small_sphere_in_water_um2_per_um3": {"400 to 700 nm": 12, "700 to 1350 nm": 5.1}, "mean_interband_ε2_from_800_to_2500_nm": 37}, "ground_state": {"method": "r²SCAN", "program": "dft", "energy_above_hull_meV_per_atom": 0, "magnetic_order": "none"}, "notes_on_the_results": {"notes": ["The free electrons' plasma energy is 3.78 eV (3.6 along a, 3.8 along b and 3.9 along c). The mean ε₁ first rises through zero at 1.55 eV, but with an ε₂ of 26 that is too damped to count as a plasmon. The lowest zero that is sharp, or has little loss, is the plasmon at 11.42 eV.", "The mean ε₂ of the transitions between bands is already over 1 at 0.3 eV, the lowest energy that is looked at, so no onset is given. A clear window, in which it stays under 1 just above the plasmon, is looked for only where the plasmon lies under 5 eV.", "At 633 nm, by axis, ε is 1.8 + 25i along a, −5.0 + 39i along b and −3.2 + 24i along c. Depending on the polarisation, it reflects 56% along a, 66% along b and 59% along c, a contrast of 9 points by the unrounded values.", "The absorption of a small sphere of it in water has no strong, clear peak between 0.5 and 5 eV, but rises to 131 μm² per μm³ by 5 eV. The sphere's plasmon needs ε₁ near −3.5 and a small ε₂.", "From 1.12 eV to 2.09 eV, ε₁ is negative for one polarisation and positive for another. But to count as hyperbolic it has to be larger in size than ε₂ in both, and no such range is 0.05 eV wide. Within that stretch it comes nearest at 1.40 eV, where ε is −4.2 + 25i along a, 9.1 + 28i along b and −11 + 26i along c."]}, "run_times": {"this_property": ["r²SCAN single point with independent-particle optics (24 atoms, 140 k-points, 150 empty bands): 46 min on 16 vCPUs (AMD EPYC)."]}}